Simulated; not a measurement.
{"formula": "CaZrSi2O7", "space_group": "C2", "property": "surface energy and band edges", "of": {"face": "(0 1 0)", "terminations": ["Ca, with 2 O at 0.46 Å beneath it as cut", "Zr, with 2 O at 0.33 Å beneath it as cut"]}, "method": {"name": "r²SCAN on a slab", "program": "dft"}, "notes": ["The slab's two sides differ, so its energy and stress are their means, and any pair of numbers is in the order of the terminations.", "The slab is bare and stoichiometric. A learned potential (PET-OMat) chose its cut.", "The remaining notes are on the crystal's structure and ground state.", "The gap in r²SCAN is typically 20 to 30% too narrow, by our tests."], "caution": "Some of these results are doubtful; see the notes after them.", "structure": {"cell": {"a": 6.855, "b": 8.675, "c": 4.69, "beta": 101.52}, "sites": [["Ca", "2a", 0, 0, 0], ["Zr", "2a", 0, 0.6084, 0], ["Si", "4c", 0.2132, 0.2858, 0.4186], ["O", "2b", 0, 0.2338, 0.5], ["O", "4c", 0.1247, 0.7929, 0.2802], ["O", "4c", 0.1909, 0.4469, 0.2366], ["O", "4c", 0.235, 0.6464, 0.7872]], "relaxed_in": "r²SCAN", "starting_structure": "a measured one from the Crystallography Open Database", "slab": {"atoms": 55, "thickness_A": 21.7, "surface_cell": {"a": 4.69, "b": 6.86, "gamma": 78.5}}}, "values": {"mean_surface_energy_J_per_m2": null, "ionisation_energy_eV": null, "electron_affinity_eV": null}, "ground_state": {"method": "r²SCAN", "program": "dft", "energy_above_hull_meV_per_atom": 9, "magnetic_order": "none"}, "notes_on_the_results": {"notes": ["As cut, the slab has an electric field inside, from a polar cut or from charge that passes between its sides, and it wasn't relaxed. Another termination of this face needn't have one. Such a field tilts a slab's levels, and makes its energy depend on its thickness. So its figures are unreliable, and none is given as a value.", "The cut breaks 6.3 Ca–O (2.28 Å) and 6.3 Zr–O (2.08 Å) bonds per nm², besides 6.3 Ca–O (3.10 Å) contacts, for the two new faces together."], "on_the_method": {"known_error": "None applies, since it gives no value."}}, "run_times": {"this_property": ["The learned potential PET-OMat, first guess at the structure, which DFT may not use (11 atoms): 10 s on 4 vCPUs (AMD EPYC).", "The learned potential PET-OMat, screening and relaxations of candidate slabs, 6 runs (at most 128 atoms): from 1.8 min (1 face) to 14 min (14 faces) on 16 vCPUs, summing to 24 min.", "r²SCAN single point, 20 runs: from 10 s (66 atoms, 4 k-points, cell with vacuum) to 5.5 min (110 atoms, 40 k-points, cell with vacuum) on 16 vCPUs, summing to 24 min.", "r²SCAN single point, 3 runs: from 11 s (11 atoms, 90 k-points) to 26 s (22 atoms, 54 k-points) on 4 vCPUs (Intel Xeon), summing to 52 s.", "r²SCAN single point, 3 runs: from 14 s (11 atoms, 90 k-points) to 26 s (22 atoms, 60 k-points) on 4 vCPUs (Intel Xeon), summing to 55 s.", "r²SCAN relaxation in a fixed cell, 4 runs (6 k-points, cell with vacuum): from 34 s (66 atoms, 7 steps) to 2.5 min (110 atoms, 8 steps) on 16 vCPUs (Intel Xeon), summing to 5.8 min.", "r²SCAN single point with band energies, 2 runs (110 atoms, cell with vacuum): 2.9 min (9 k-points, bands at 16 k-points) and 5.0 min (6 k-points, bands at 17 k-points) on 16 vCPUs (Intel Xeon).", "r²SCAN single point with band energies, 2 runs (11 atoms, bands at 1 k-point): 10 s (36 k-points) and 11 s (54 k-points) on 4 vCPUs (Intel Xeon).", "HSE06 single point with band energies (11 atoms, 36 k-points, bands at 3 k-points): 7 s on 16 vCPUs (AMD EPYC).", "HSE06 single point (66 atoms, 4 k-points, cell with vacuum): 61 s on 16 vCPUs (AMD EPYC).", "Together these used 17 vCPU-hours.", "These runs were for 6 cuts of its faces together."]}}